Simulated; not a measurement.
{"formula": "Rb3As2Br6Cl3", "space_group": "P-3m1", "property": "relaxed structure and formation energy", "method": {"name": "r²SCAN+rVV10", "program": "dft"}, "notes": ["A learned potential took the relaxation's first steps, and DFT finished it. No distortion of lower symmetry was looked for, except any that an order of spins or orbitals brings, so the crystal may be unstable against one.", "The hull is built from a list of measured and predicted phases of these elements, in the same method. Most of those were relaxed by a learned potential and then loosely by DFT, which in a few left the potential's cell as it was.", "A label such as Rb1 counts that element's sites, in the structure's order.", "The formation energy is relative to bcc Rb, grey As, solid Br₂ and Cl₂ molecules.", "Our list of phases has no other structure of this formula, so none was compared.", "The gap of a halide in r²SCAN+rVV10 is typically 25 to 35% too narrow, by our tests."], "values": {"formation_energy_eV_per_atom": -1.305, "energy_above_hull_meV_per_atom": 2, "cohesive_energy_eV_per_atom": 2.84, "band_gap_eV": 2.13, "gap_is_direct": false, "least_direct_gap_eV": 2.14, "density_g_per_cm3": 3.86, "volume_Å3_per_atom": 30.48, "magnetic_order": "none", "dimensions_of_bonding": 3, "is_polar": false, "nearest_neighbours_Å": {"As–Br": 2.49, "As–Cl": 2.69, "Rb–Cl": 3.51}, "neighbours": {"Rb1": "6 Cl at 3.69 Å and 6 Br at 3.69 Å [RbCl₆Br₆ cuboctahedron]", "Rb2": "3 Cl at 3.51 Å and 9 Br (6 at 3.70 and 3 at 3.88 Å) [RbCl₃Br₉ cuboctahedron]", "As": "3 Br at 2.49 Å and 3 Cl at 2.69 Å", "Br": "1 As at 2.49 Å and 4 Rb (1 at 3.69, 2 at 3.70 and 1 at 3.88 Å)", "Cl": "2 As at 2.69 Å (180° apart) and 4 Rb (2 at 3.51 and 2 at 3.69 Å)"}, "lowest_mixture_of_other_formulas": [{"formula": "Rb3As2Br9", "space_group": "P6_3/mmc", "share_of_atoms": 0.667, "formation_energy_eV_per_atom": -1.183, "structure_is_from": "Alexandria"}, {"formula": "Rb3As2Cl9", "space_group": "P-3m1", "share_of_atoms": 0.333, "formation_energy_eV_per_atom": -1.555, "structure_is_from": "OQMD"}], "energy_above_that_mixture_meV_per_atom": 2}, "structure": {"cell": {"a": 7.38, "c": 9.046}, "sites": [["Rb", "1a", 0, 0, 0], ["Rb", "2d", "1/3", "2/3", 0.3087], ["As", "2d", "1/3", "2/3", 0.8184], ["Br", "6i", 0.1696, 0.8304, 0.6696], ["Cl", "3e", 0.5, 0, 0]], "relaxed_in": "r²SCAN+rVV10", "before_relaxation": {"source": "a calculated one, made by putting other elements into a structure from the Materials Project or the Crystallography Open Database and relaxing it with the learned potential PET-OMat", "space_group": "P-3m1", "cell": {"a": 7.627, "c": 9.404}, "sites": [["Rb", "1a", 0, 0, 0], ["Rb", "2d", "1/3", "2/3", 0.2929], ["As", "2d", "1/3", "2/3", 0.8233], ["Br", "6i", 0.1737, 0.8263, 0.6782], ["Cl", "3e", 0.5, 0, 0]]}}, "notes_on_the_results": {"notes": ["Through its 3 Br and 3 Cl, As shares corners with 3 As (As–Cl–As 180°). That count leaves out Rb.", "No moments survive from a start with parallel spins.", "The band gap is indirect, from a point near k = (0.09, 0.06, 0) to Γ. At their nearest, the two edges' k-points lie 0.12 Å⁻¹ apart. The least direct gap lies at Γ. Here k is in the reciprocal axes of the conventional cell."], "on_the_method": {"known_error": "On compounds with a large volume per atom in our tests, it missed measured formation enthalpies by 0.06 eV per atom and volumes by 1.7% on average. Its competing phases and elements may have used any of our builds. Put on one zero, their energies agreed within 0.13 meV per atom in nine of ten, but about one magnetic run in fifty ended in another state."}}, "run_times": {"relaxation_and_ground_state": ["The learned potential PET-MAD, first guess at the structure, which DFT may not use (14 atoms): 11 s on 4 vCPUs (AMD EPYC).", "r²SCAN+rVV10 single point (14 atoms, 18 k-points, spin-polarised): 22 s on 4 vCPUs (Intel Xeon).", "r²SCAN+rVV10 relaxation (14 atoms, 18 k-points, 7 steps): 18 s on 4 vCPUs (Intel Xeon).", "r²SCAN+rVV10 relaxation (14 atoms, 100 k-points, 2 steps): 11 s on 16 vCPUs (Intel Xeon).", "r²SCAN+rVV10 single point with band energies (14 atoms, 18 k-points, bands at 24 k-points): 6 s on 16 vCPUs (Intel Xeon).", "r²SCAN+rVV10 single point with band energies, 3 runs (14 atoms, 18 k-points, bands at 15 k-points): 16 to 17 s each on 4 vCPUs (Intel Xeon), summing to 49 s.", "Together these used 11 vCPU-minutes."]}}